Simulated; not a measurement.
{"formula": "Ni2V2O7", "space_group": "C2/m", "property": "altermagnetism and spin splitting", "method": {"name": "r²SCAN+U (U = 2.4 eV on Ni and 1 eV on V)", "program": "dft", "known_error": "Its classing of a given order agreed with a second analysis for all 137 antiferromagnets in our tests, so it is as sure as the calculated order and structure."}, "notes": ["The remaining notes are on the crystal's structure and ground state.", "In our tests on oxides of divalent Mn or Ni, the gap in r²SCAN with a U was mostly too narrow, by up to 1.8 eV.", "r²SCAN+U can choose the wrong magnetic order, or give one to a crystal that really has none."], "structure": {"cell": {"a": 6.245, "b": 8.577, "c": 4.94, "beta": 101.1}, "sites": [["Ni", "4g", 0, 0.317, 0], ["V", "4i", 0.249, 0, 0.3936], ["O", "2c", 0, 0, 0.5], ["O", "4i", 0.4181, 0, 0.7247], ["O", "8j", 0.2311, 0.1675, 0.2061]], "relaxed_in": "r²SCAN+U (U = 2.4 eV on Ni and 1 eV on V)", "starting_structure": "a calculated one from the Open Quantum Materials Database"}, "values": {"is_altermagnet": false, "largest_spin_moment_within_a_sphere_μB": 1.7}, "ground_state": {"method": "r²SCAN+U", "program": "dft", "energy_above_hull_meV_per_atom": 51, "magnetic_order": "antiferromagnetic"}, "notes_on_the_results": {"notes": ["In the calculated order, spins are parallel out to 3.33 Å, and opposed in all of the Ni–Ni pairs at 4.94 Å and in none at 5.31 Å. The real crystal's pattern can be another.", "It isn't an altermagnet, since a translation takes one spin's atoms to the other's, which makes the two spins' bands the same at every k-point. None of the orders that were searched is one.", "The remaining notes are on the crystal's structure and ground state.", "The crystal lies 51 meV per atom above another structure of this formula, a measured one (COD 9007601) in space group P2_1/c."]}}